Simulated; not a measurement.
{"formula": "LiFeO2", "space_group": "I4_1/amd", "property": "orbital make-up of the electronic states", "method": {"name": "r²SCAN+U (U = 2.5 eV on Fe), with Löwdin's projections of the states", "program": "our DFT code", "known_error": "In our tests on eleven compounds of Cr to Ni, VASP's U, which acts on other orbitals than our DFT code's, gave the d states 1 to 9 points more of the valence edge, in one made the lowest empty state another band's, and moved the d states' centre up by up to 0.4 eV and the anion's p down by up to 0.6 in the five where those were compared, while another choice of orbitals often changes a share by 10 to 60% of itself."}, "notes": ["Our DFT code projects the states on free atoms' orbitals, made orthogonal by Löwdin's method, and our own script averages over energy, so counts and shares are approximate.", "A shell's centre is the mean energy of the middle 80% of its filled states, over all its element's atoms, and its marks are the means around their 10% and 90% points. Its count includes its share of the bonds, so a formally empty shell has one too.", "What a shell has below the lowest energy that is counted, as in the 2s bands of N, O and F, is left out, so its count can be short.", "Energies are from the valence-band top, and states are counted down to −12 eV. A shell may have gaps between its marks, so its centre is a mean and needn't be a level. Weight in a distant band can pull a mark far out, and the centre too.", "The U lowers the filled states of the shell that it acts on and raises the empty ones, so these figures depend on its size.", "The shares of the highest filled and the lowest empty state are means over any states that are degenerate with them. Those within 0.3 eV can differ, since a flatter band nearby can outweigh that state.", "The rest of the states lies in shells that aren't named, such as most elements' outer s, or in no orbital, as between the atoms. Most metals' empty p shells aren't projected on, so their neighbours' counts and shares take in part of that weight.", "The remaining notes are on the crystal's structure and ground state.", "In our tests on oxides, the gap in r²SCAN with a U missed measured ones by 0.5 eV on average, and was about as often too wide as too narrow.", "r²SCAN+U can choose the wrong magnetic order, or give one to a crystal that really has none."], "structure": {"origin_choice": 2, "cell": {"a": 4.05, "c": 8.733}, "sites": [["Li", "4a", 0, 0.75, 0.125], ["Fe", "4b", 0, 0.25, 0.375], ["O", "8e", 0, 0.25, 0.1433]], "relaxed_in": "r²SCAN+U (U = 2.5 eV on Fe)", "starting_structure": "a calculated one from the Materials Project"}, "values": {"filled_shells": {"Fe 3d": {"electrons_per_atom": 5.7, "centre_eV": -5.6, "lower_mark_eV": -6.9, "upper_mark_eV": -1.7}, "O 2p": {"electrons_per_atom": 5.3, "centre_eV": -2.68, "lower_mark_eV": -5.6, "upper_mark_eV": -0.8}}, "shares_within_0.3_eV_of_the_valence_band_top_percent": {"O 2p": 77, "Fe 3d": 20, "the rest": 3}, "shares_within_0.3_eV_of_the_conduction_band_bottom_percent": {"Fe 3d": 90, "O 2p": 8, "the rest": 1}, "shares_of_the_highest_filled_state_percent": {"O 2p": 80, "Fe 3d": 18, "the rest": 2}, "shares_of_the_lowest_empty_state_percent": {"Fe 3d": 92, "O 2p": 6, "the rest": 2}}, "ground_state": {"method": "r²SCAN+U", "program": "our DFT code", "energy_above_hull_meV_per_atom": 0, "magnetic_order": "antiferromagnetic"}, "run_times": {"this_property": ["Our DFT code, r²SCAN+U single point with density of states (16 atoms, 180 k-points, 1,440-point k-mesh for the density of states, spin-polarised): 84 s on 16 vCPUs (Intel Xeon)."]}}